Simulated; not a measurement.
{"formula": "NaVSi2O6", "space_group": "C2/c", "property": "the bulk modulus, at the volume where the RPA's energy is least", "method": {"name": "the RPA on the bulk modulus, starting from the crystal as relaxed in r²SCAN+U (U = 1 eV on V)", "program": "VASP 6.6.1; our DFT code", "in_general": "Exact exchange plus correlation in the random-phase approximation (RPA), on r²SCAN's orbitals (usually PBEsol's with Na), at five volumes, without vibrations. The ground state's method gives the curve's shape. Against measurements listed by Goldzak et al. (2022) and Levämäki et al. (2014), it missed on average by 2% for seven simple insulators, 4% for ten nonmagnetic transition metals and 7% for five soft metals. r²SCAN missed by 3, 8 and 6%. VASP gives the exchange and correlation energies, or our DFT code for a soft metal, and the other repeats them only in a separate check. Our own scripts choose the cells, combine and extrapolate the runs, and fit the curve.", "caveats": ["The error is judged from the energies' scatter and their changes with the settings, and from the error of the volume, on which a modulus depends steeply. It leaves out the RPA's own error."]}, "notes": ["VASP calculated the energy by the RPA, with exact exchange, on r²SCAN's orbitals, at 8.76, 9.68, 10.69, 11.82 and 13.06 Å³ per atom. The cell's shape changes as it does under a slight pressure in r²SCAN+U. At each volume, r²SCAN+U relaxed the atoms.", "The exact exchange has a correction for the frozen outer core of Si, from separate runs with and without those shells in the valence.", "The error is judged from the energies' scatter and their changes with the settings, and from the error of the volume, on which a modulus depends steeply. It leaves out the RPA's own error. The calculations went as far as 27 k-points, with reduced cutoffs on the finest mesh."], "structure": {"cell": {"a": 9.657, "b": 8.72, "c": 5.303, "beta": 106.69}, "sites": [["Na", "4e", 0, 0.199, 0.25], ["V", "4e", 0, 0.5935, 0.25], ["Si", "8f", 0.2078, 0.091, 0.7581], ["O", "8f", 0.1165, 0.4189, 0.1479], ["O", "8f", 0.1372, 0.2573, 0.6904], ["O", "8f", 0.1475, 0.01, 0.9852]], "relaxed_in": "r²SCAN+U (U = 1 eV on V)", "starting_structure": "a measured one from the Crystallography Open Database"}, "values": {"bulk_modulus_by_the_RPA_in_GPa": 120}, "notes_on_the_results": {"notes": ["Bulk modulus by the RPA: 120 ± 15 GPa, at zero pressure and without vibrations. That is at 10.70 Å³ per atom, where its energy is least.", "From the same cells r²SCAN+U gives 126 GPa, at its own 10.69 Å³ per atom. The two methods' own moduli differ by no more than the error, so this doesn't settle which is the larger.", "At those volumes the RPA's energy lies 184, 48, 0, 40 and 139 meV per atom above the lowest of them, and r²SCAN+U's figures are 183, 43, 0, 40 and 152.", "It was run with spin, in the magnetic order that it was relaxed in. r²SCAN's orbitals give it up to 1.6 μB on an atom at the smallest volume, and 1.7 at the largest.", "r²SCAN+U's curve is scaled and tilted to fit the RPA's energies, which scatter about it by 2.3 meV per atom. The symmetry is kept, so nothing here tests whether the crystal is stable."], "on_the_method": {"uncertainty_of_the_calculation": {"bulk modulus": "14 GPa"}}}, "run_times": {"this_calculation": ["Our DFT code, r²SCAN+U relaxation in a fixed cell, 9 runs (20 atoms, 175 k-points, spin-polarised): from 51 s (5 steps) to 3.1 min (6 steps) on 16 vCPUs, summing to 16 min."]}}